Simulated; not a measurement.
{"formula": "MgFeSn4", "space_group": "I4/mcm", "property": "altermagnetism and spin splitting", "method": {"name": "r²SCAN", "program": "dft", "known_error": "Its classing of a given order agreed with a second analysis for all 137 antiferromagnets in our tests, so it is as sure as the calculated order and structure."}, "notes": ["The values leave out spin–orbit coupling.", "The remaining notes are on the crystal's structure and ground state.", "r²SCAN puts the magnetic metals Cr, Fe and Co too low in energy beside many of their compounds, so one that has been made can seem unstable, most of all where that element is among its competing phases. r²SCAN puts grey tin, the reference for Sn, about 0.1 eV per atom too far below white tin, the metal (against the real difference in Mehl et al., arXiv:2010.07168). So a metal's formation energy can be about 0.1 eV too high for each Sn atom, as our fit to measured intermetallics also finds, with a wide scatter. That changes its energy above the hull only where elemental Sn is a competing phase.", "r²SCAN can give a metal moments that are too large, or that the real one lacks, and can choose the wrong order."], "values": {"is_altermagnet": false, "largest_spin_moment_within_a_sphere_μB": 2.48}, "structure": {"cell": {"a": 6.782, "c": 11.55}, "sites": [["Mg", "4c", 0, 0, 0], ["Fe", "4a", 0, 0, 0.25], ["Sn", "16l", 0.1578, 0.6578, 0.1408]], "relaxed_in": "r²SCAN", "starting_structure": "a calculated one, made by putting other elements into a structure from the Materials Project or the Crystallography Open Database and relaxing it with the learned potential PET-OMat"}, "ground_state": {"method": "r²SCAN", "program": "dft", "energy_above_hull_meV_per_atom": 141, "magnetic_order": "antiferromagnetic"}, "notes_on_the_results": {"notes": ["In the calculated order, spins are opposed in all of the Fe–Fe pairs at 4.80 Å and in all at 5.77 Å. The real crystal's pattern can be another.", "It isn't an altermagnet, since an inversion takes one spin's atoms to the other's, which makes the two spins' bands the same at every k-point. None of the orders that were searched is one."]}}